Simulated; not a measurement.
{"formula": "Ca4AuAl", "space_group": "P2_1/m", "property": "orbital make-up of the electronic states", "method": {"name": "r²SCAN, with Löwdin's projections of the states", "program": "our DFT code", "known_error": "In our tests on 61 crystals, our DFT code and VASP agreed within 0.05 eV on a centre and 1 point on a share nine times in ten, but another choice of orbitals often changes a share by 10 to 60% of itself, and typically moves a centre by 0.1 eV, or by 0.3 for an early metal's d and 0.7 for a metal's p."}, "notes": ["Our DFT code projects the states on free atoms' orbitals, made orthogonal by Löwdin's method, and our own script averages over energy, so counts and shares are approximate.", "A shell's centre is the mean energy of the middle 80% of its filled states, over all its element's atoms, and its marks are the means around their 10% and 90% points. Its count includes its share of the bonds, so a formally empty shell has one too.", "Energies are from the Fermi level, and states are counted down to −12 eV, or −17 for Al 3p. A shell may have gaps between its marks, so its centre is a mean and needn't be a level. Weight in a distant band can pull a mark far out, and the centre too.", "Densities of states are of both spins, and are converged to about 5%, except beside narrow peaks and in dips. Those at the Fermi level are averaged over about 0.1 eV, so beside a steep edge they take in its tail.", "The rest of the states lies in shells that aren't named, such as most elements' outer s, or in no orbital, as between the atoms. Most metals' empty p shells aren't projected on, so their neighbours' counts and shares take in part of that weight.", "The empty d shell of Ca is projected on for the shares, and not for the counts.", "The d shell of Ca is wide enough to take in part of the neighbours' states, so its weight at the Fermi level can be too high.", "These states are calculated without spin–orbit coupling, which would split Au 5d."], "values": {"filled_shells": {"Au 5d": {"electrons_per_atom": 9.9, "centre_eV": -4.8, "lower_mark_eV": -5.0, "upper_mark_eV": -4.5}, "Al 3p": {"electrons_per_atom": 3.5, "centre_eV": -1.01, "lower_mark_eV": -2.1, "upper_mark_eV": -0.2}}, "states_at_the_fermi_level_per_eV_per_atom": 0.68, "mean_states_per_eV_per_atom_in_ranges_from_the_fermi_level": {"−1.5 to 0 eV": 0.61, "−0.3 to 0 eV": 0.86, "0 to 0.3 eV": 0.6, "0 to 1.5 eV": 0.75}, "shares_at_the_fermi_level_percent": {"Ca 3d": 49, "Al 3p": 26, "Au 5d": 1, "the rest": 24}, "states_at_the_fermi_level_per_eV_per_atom_of_its_element": {"Ca 3d": 0.5, "Au 5d": 0.032, "Al 3p": 1.06}}, "structure": {"cell": {"a": 5.693, "b": 7.37, "c": 8.748, "beta": 100.66}, "sites": [["Ca", "2e", 0.1495, 0.25, 0.0677], ["Ca", "2e", 0.7812, 0.25, 0.6259], ["Ca", "4f", 0.3213, 0.5135, 0.7396], ["Au", "2e", 0.6305, 0.25, 0.9568], ["Al", "2e", 0.2287, 0.25, 0.4279]], "relaxed_in": "r²SCAN", "starting_structure": "a calculated one from the Alexandria database"}, "ground_state": {"method": "r²SCAN", "program": "our DFT code", "energy_above_hull_meV_per_atom": 75, "magnetic_order": "none"}, "repeats": [{"of": "the analysis of the shells", "report": ["Our own script projected VASP's r²SCAN states of our DFT code's structure on free atoms' orbitals, made orthogonal by Löwdin's method, so counts and shares are approximate.", "Filled states per atom, of the shells that this analysis covers, with their centre, and in brackets their mean energies around the 10% and the 90% mark: Au 5d, 9.9 electrons at −4.82 eV (−5.00 to −4.50); Al 3p, 3.6 electrons at −1.01 eV (−2.11 to −0.16).", "Energies are from the Fermi level, and states are counted down to −12 eV, or −17 for Al 3p. A shell may have gaps between its marks, and a little weight in a distant band can pull either one far out."]}, {"of": "the analysis of the Fermi level", "report": ["Our own script projected VASP's r²SCAN states of our DFT code's structure on free atoms' orbitals, made orthogonal by Löwdin's method, so counts and shares are approximate.", "States at the Fermi level, per eV and per atom of each element: Ca 3d 0.500, Au 5d 0.030 and Al 3p 1.048. So the states there are 50% Ca 3d, 1% Au 5d, 26% Al 3p and 24% in other orbitals. The d shell of Ca is wide enough to take in part of its neighbours' states, so its share can be too high.", "All the states, of both spins, per eV and atom: 0.673 at the Fermi level. Below it they average 0.868 over 0.3 eV and 0.612 over 1.5 eV, and above it 0.591 and 0.753.", "Within 1.5 eV of the Fermi level, and averaged over about 0.1 eV, that density is highest (1.11) at +1.40 eV. It is lowest (0.45) at −1.10 eV."]}], "notes_on_the_results": {"notes": ["Within 1.5 eV of the Fermi level the density of states, per eV and atom and averaged over about 0.1 eV, is highest (1.11) at +1.40 eV. Within 1.5 eV of the Fermi level it is lowest (0.45) at −1.10 eV."]}, "run_times": {"this_property": ["Our DFT code, r²SCAN single point with density of states, 2 runs (12 atoms, 140 k-points, 864-point k-mesh for the density of states): 32 s each on 16 vCPUs (AMD EPYC).", "Of these, the runs added for the analysis of the shells (methods run: r²SCAN) used 8.5 vCPU-minutes.", "Of these, the runs added for the analysis of the Fermi level (methods run: r²SCAN) used 8.5 vCPU-minutes.", "A calculation may also rest on runs that weren't added for it."]}}